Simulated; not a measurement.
{"step": "CH3CH2CO* + O* → CH3CHCO* + OH*", "face": "Co(0001)", "about": "Part of a network of reactions for the thermal atomic layer deposition of Co on itself. The slab was cut from the crystal at rev-vdW-DF2's lattice (a = 2.478, c = 4.003 Å), and is 6.0 Å thick, with its lowest 50% of atoms held. It's a magnet in rev-vdW-DF2, with up to 1.7 μB on an atom, and the learned potentials that proposed its structures take no spin. In rev-vdW-DF2's tests of this slab with Cl, CO and an adatom, a finer k-mesh than the energies' moved an energy of adsorption by up to 0.02 eV (1.2%), a wider cell (where the site was the same) by 0.01 eV (0.7%), and more held layers by 0.02 eV (0.9%), where the percentages are of those energies' mean size. r²SCAN+rVV10 makes the clean slab a stronger magnet than rev-vdW-DF2 does (1.80 μB an atom against 1.67), and can stand apart on it: counted from CH₄ and H₂, it puts a C atom 0.67 eV higher, against at most 0.13 on the pure metals without spin.", "method": "Plane-wave PAW DFT in our DFT code. rev-vdW-DF2 made the structures and vibrations, from starts that learned potentials proposed, and r²SCAN+rVV10, optB88-vdW and RPBE are single points on those structures. optB88-vdW is close kin to rev-vdW-DF2, so their agreement shows little, and RPBE has no dispersion, so it binds large fragments too weakly. A star marks what is adsorbed. Each fragment is alone in its cell on a clean face, where a film that grows is crowded and rough. Energies are electronic, with no zero-point energy unless they say so. The slab is Co64, with its lowest 32 atoms held, in a cell of 0.85 nm² by 22.5 Å, with a dipole correction. Its k-mesh is 2×2 shifted for structures and 3×3 shifted for energies, which are extrapolated from a Gaussian smearing of 0.2 eV. Each energy had a search for lower electronic states. rev-vdW-DF2's also tested for a magnet, and the other methods have spin only where it found one. Wavenumbers are with the slab held still, so by the reduced mass the stretch of a bond to one of its atoms is too low, by up to about half where that atom is much the lighter. Reactants and products are each at their lowest found, and apart, from runs that aren't among those timed here. Atoms count as bonded within 1.22 times the sum of their covalent radii plus 0.1 Å, and hollows of different stacking aren't told apart.", "search": "The learned potential PET-MAD began 18 scans and 40 guesses with the bonds half made, and refined the lowest, which it also tried at 24 other places. Another learned potential climbed from 32 copies of the lowest tops. DFT tried 4 of the lowest paths, and a lower one may exist. Moves between sites and conformers are taken to be faster than the step. One calculator jumped between all these structures, which is the likely cause of any warning on its trajectory's energy.", "known_errors": ["Against 15 barriers of small molecules on Ru, Rh, Ir and NiAl, derived from measurements (three are those of functionals that match molecular beams, one of them RPBE), the mean absolute error was 0.41 eV (46% of the mean size) in rev-vdW-DF2, 0.50 (55%) in r²SCAN+rVV10, 0.35 (39%) in optB88-vdW and 0.16 (18%) in RPBE. On average rev-vdW-DF2 put the 7 from the gas 0.56 eV (77%) too low, the 5 splittings on the surface 0.29 eV (31%) too low and the 3 recombinations 0.28 eV (22%) too high. In rev-vdW-DF2, 29 differences between them of over 0.2 eV (0.87 on average) were 58% off, and 86% had the right sign. So rev-vdW-DF2 missed our pass mark (0.2 eV and 25%, with differences under 50% off and 85% right in sign). RPBE met it. Trends between faces are barely tested. No measured case had a halogen, a precursor or a large ligand, or was on Mo or a silicide.", "A random 162 steps were searched again on PET-MAD alone, about three times as hard and from another seed. In rev-vdW-DF2 its top was over 0.1 eV lower (about 14% of a typical barrier) in 24, and that much higher in 11. Only 10 of the lower ones were converged saddles that lead to the products, and those were at most 0.5 eV lower.", "As a test of the program alone, VASP made r²SCAN+rVV10 single points on the same structures for 1099 steps of smaller fragments without spin. Its barriers differed from our DFT code's by a mean 0.004 eV (0.6% of their mean size), and by at most 0.03."], "outcome": "The top is a saddle that was converged on DFT's forces, with a negative curvature along its mode. DFT relaxations from its two sides gave the structures before and after it. Those could stop at 0.05 eV/Å, so either may be a shelf and no true minimum.", "top_above_the_reactants_eV": {"rev-vdW-DF2": 1.17, "r²SCAN+rVV10": 0.99, "optB88-vdW": 1.24, "RPBE": 1.32, "range": "0.33 eV, 28% of their mean size (0.25 eV without RPBE)"}, "reaction_energy_eV": {"rev-vdW-DF2": 0.37, "r²SCAN+rVV10": 0.25, "optB88-vdW": 0.43, "RPBE": 0.54, "range": "0.29 eV, 73% of their mean size (0.18 eV without RPBE)", "signs": "agree"}, "rates": {"about": "By transition-state theory, at kT/h over the highest in free energy of the top and the two sides, with no tunnelling, diffusion or count of equivalent paths. Where two fragments meet, a constant is per site, and is to be multiplied by both coverages. The adsorbate's atoms vibrate harmonically on a rigid slab, with imaginary modes and those under 50 cm⁻¹ raised to that, which understates the entropy of what is loosely bound.", "°C": [200, 300, 400], "forward": {"rev-vdW-DF2_zero_point_change_to_the_top_eV": -0.17, "rev-vdW-DF2_prefactor_over_the_top_at_300_°C_per_s": "4.3e+12", "log10_rate_constant_per_s": {"rev-vdW-DF2": [1.9, 3.8, 5.2], "r²SCAN+rVV10": [3.8, 5.4, 6.5], "optB88-vdW": [1.2, 3.2, 4.7], "RPBE": [0.3, 2.5, 4.1], "range": [3.5, 2.9, 2.4], "range_without_RPBE": [2.6, 2.2, 1.8]}}, "backward": {"rev-vdW-DF2_zero_point_change_to_the_top_eV": -0.1, "rev-vdW-DF2_prefactor_over_the_top_at_300_°C_per_s": "3.5e+12", "log10_rate_constant_per_s": {"rev-vdW-DF2": [5.0, 6.3, 7.3], "r²SCAN+rVV10": [5.7, 6.9, 7.7], "optB88-vdW": [5.0, 6.3, 7.2], "RPBE": [5.3, 6.6, 7.5], "range": [0.7, 0.6, 0.5], "range_without_RPBE": [0.7, 0.6, 0.5]}}}, "in_rev-vdW-DF2": {"apart": {"CH3CH2CO*": "C to 2 Co; O to 2 Co", "O*": "O to 3 Co", "CH3CHCO*": "C to 1 Co; C to 3 Co; O to 1 Co", "OH*": "O to 3 Co"}, "along_the_path": {"before": {"eV_against_the_top_on_the_structures_mesh": -1.18, "parting_C5–H6_Å": 1.1, "forming_H6–O10_Å": 2.74, "bonded": "C to 2 Co; O to 2 Co; O to 3 Co"}, "top": {"eV_against_the_top_on_the_structures_mesh": 0.0, "parting_C5–H6_Å": 1.46, "forming_H6–O10_Å": 1.23, "bonded": "C to 3 Co; O to 2 Co; O to 3 Co"}, "after": {"eV_against_the_top_on_the_structures_mesh": -0.63, "parting_C5–H6_Å": 3.53, "forming_H6–O10_Å": 0.97, "bonded": "C to 1 Co; C to 3 Co; O to 2 Co; O to 3 Co"}}, "at_the_top": {"bonds_to_the_slab_Å": {"C8–Co(s)": [1.87, 2.25, 2.32], "O9–Co(s)": [2.02, 2.12], "O10–Co(s)": [1.89, 1.9, 2.13]}, "own_bonds_Å": {"C1–C5": 1.52, "C5–C8": 1.45, "C8–O9": 1.33, "H6–O10": 1.23}, "bader_charge_e": -1.4, "bader_charges_e": {"C1": 0.03, "C5": -0.18, "C8": 0.34, "O9": -1.05, "O10": -1.01}, "work_function_eV": {"clean": 5.21, "with_it": 4.76}, "d_band_centre_of_the_bonded_atoms_when_clean_eV": -1.39, "moment_of_the_cell_μB": {"clean": 106.89, "with_it": 106.14}, "largest_move_of_a_slab_atom_Å": 0.15, "wavenumbers_cm-1": "1432i 73 113 167 184 210 228 267 332 340 380 464 532 689 799 908 978 1023 1071 1116 1213 1277 1355 1416 1430 1436 2937 2962 2995 3022", "structure_Å": "C1 0.00 0.00 3.59; H2 0.82 0.48 4.14; H3 0.35 -0.97 3.22; H4 -0.82 -0.20 4.30; C5 -0.47 0.89 2.45; H6 0.80 1.36 1.91; H7 -0.72 1.92 2.72; C8 -1.44 0.34 1.53; O9 -1.92 -0.89 1.69; O10 1.80 1.83 1.37; Co(s) -0.85 -1.22 0.00; Co(s) -2.14 1.11 -0.02; Co(s) 0.29 0.98 0.13; Co(s) -3.33 -1.14 0.12; Co(s) 2.89 0.96 0.09; Co(s) 1.59 3.20 0.07"}}, "run_times": ["a search for a fragment's poses with the learned potential PET-MAD (73 atoms): 483 s on 16 vCPUs (AMD EPYC).", "a search for a step's saddles with the learned potential PET-MAD (74 atoms): 1,401 s on 16 vCPUs (AMD EPYC).", "rev-vdW-DF2 search for a saddle and its ends in our DFT code, with the learned potential PET-MAD choosing the steps, 2 runs (74 atoms): 790 to 1,783 s each on 16 vCPUs (AMD EPYC, Intel Xeon).", "rev-vdW-DF2 relaxation of a slab in our DFT code (64 atoms): 82 s on 16 vCPUs (Intel Xeon).", "rev-vdW-DF2 single point on a slab in our DFT code, with a search for lower electronic states, 3 runs (64 to 74 atoms): 138 to 346 s each on 16 vCPUs (Intel Xeon).", "r²SCAN+rVV10 single point on a slab in our DFT code, with a search for lower electronic states, 2 runs (64 to 74 atoms): 241 to 478 s each on 16 vCPUs (AMD EPYC, Intel Xeon).", "optB88-vdW single point on a slab in our DFT code, with a search for lower electronic states, 2 runs (64 to 74 atoms): 277 to 335 s each on 16 vCPUs (Intel Xeon).", "RPBE single point on a slab in our DFT code, with a search for lower electronic states, 2 runs (64 to 74 atoms): 124 to 560 s each on 16 vCPUs (AMD EPYC, Intel Xeon).", "searches for saddles and their ends with a learned potential, and not DFT (74 atoms): 15 s on one shared H100.", "rev-vdW-DF2 force constants of an adsorbate by finite differences in our DFT code, 2 runs (74 atoms): 1,506 to 1,866 s each on 16 vCPUs (Intel Xeon)."]}